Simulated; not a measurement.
{"formula": "BaZnSnS4", "space_group": "Fdd2", "property": "point defect", "of": {"defect": "interstitial H"}, "method": {"name": "r²SCAN+rVV10 supercell at one k-point, searched from several starting structures in PBEsol, corrected for its size, and set against HSE06's band edges", "program": "VASP 6.6.1, with our DFT code for the band edges and the permittivity, and pydefect 0.10.1 for the correction", "known_error": "Hydrogen's levels were 0.07 eV from measured ones on average in eight semiconductors, though in wide gaps it came out deep where a shallow state is also seen; formation energies were 0.5 eV off for Schottky and Frenkel pairs, nearly all in halides, and a like calculation of neutral oxygen vacancies was 0.8 eV off."}, "notes": ["Charges from +1 to −1 were calculated, in a supercell of 56 atoms whose images lie 12.4 Å apart. There, at one mean-value k-point, away from Γ, VASP relaxed eleven defect structures with PBEsol, and then, with r²SCAN+rVV10, the best at each charge that the defect held. A relaxation stops, often at its first step in the second functional, once it is predicted to gain under 4 meV more in the first or 8 meV in the second, and that gain is counted. One that runs out of steps may have up to 50 meV left. The size correction (after Kumagai and Oba) uses a static permittivity of 7.5 to 9.1 by axis.", "Only its likeliest places were calculated, so a lower one may have been missed. Only the nearest neighbours are listed, so longer bonds may be left out. HSE06 often makes so wide a gap too narrow, by a few tenths of an eV or, in the widest, by over 2 eV, so levels may lie further from one edge or both than is given, and one just inside the true gap may be missed. The edges' error also passes into the formation energies of charged states, and of those with a shallow or localised carrier.", "The remaining notes are on the crystal's structure and ground state.", "The gap in r²SCAN+rVV10 is typically 20 to 30% too narrow, by our tests."], "structure": {"cell": {"a": 21.391, "b": 21.868, "c": 12.689}, "sites": [["Ba", "8a", 0, 0, 0.0034], ["Ba", "8a", 0, 0, 0.5], ["Ba", "16b", 0.001, 0.2482, 0.0019], ["Zn", "16b", 0.0723, 0.1253, 0.2143], ["Zn", "16b", 0.1115, 0.1246, 0.7501], ["Sn", "16b", 0.0701, 0.375, 0.2917], ["Sn", "16b", 0.1132, 0.3757, 0.752], ["S", "16b", 0.0277, 0.3759, 0.6327], ["S", "16b", 0.0327, 0.124, 0.8718], ["S", "16b", 0.0457, 0.1261, 0.3886], ["S", "16b", 0.0482, 0.3742, 0.1083], ["S", "16b", 0.1248, 0.4573, 0.3776], ["S", "16b", 0.1263, 0.4569, 0.8791], ["S", "16b", 0.125, 0.0431, 0.1294], ["S", "16b", 0.1245, 0.0432, 0.6266]], "relaxed_in": "r²SCAN+rVV10", "starting_structure": "a measured one from the Crystallography Open Database"}, "values": {"host_band_gap_eV": 3.42, "stable_charges": [1, -1], "transition_levels": [{"charges": "+1/-1", "above_valence_band_eV": 2.14, "below_conduction_band_eV": 1.28}], "formation_energy_with_fermi_level_at_valence_band_top_eV": {"+1": -0.5, "0": 2.06, "-1": 3.77}, "formation_energy_with_fermi_level_in_mid_gap_eV": 1.21, "growth_for_these_energies": {"favours_the_defect": "most", "chemical_potentials_from_elements_at_0_K_eV": {"H": -0.71}, "in_equilibrium_with": ["H₂ gas at 1000 K and 1 bar"]}, "capture_of_a_carrier": {"charge_before": -1, "captures": "hole", "zero_phonon_line_eV": 1.71, "relaxation_energy_eV": 1.17, "mean_phonon_energy_meV": null, "huang_rhys_factor": null, "classical_barrier_to_nonradiative_capture_eV": null, "emission_peak_if_radiative_eV": null, "emission_width_at_300_K_eV": null}}, "ground_state": {"method": "r²SCAN+rVV10", "program": "our DFT code", "energy_above_hull_meV_per_atom": 10, "magnetic_order": "none"}, "notes_on_the_results": {"notes": ["Aligned by the mean electrostatic potential, HSE06's valence-band top lies 0.41 eV below r²SCAN+rVV10's, and its conduction-band bottom 0.24 eV above r²SCAN+rVV10's, whose gap is 2.76 eV with the supercell's settings. These values leave out spin–orbit coupling, which narrows the ground state's gap by 0.02 eV. Unless it is said below, a deep level stays put while those edges move, so its depth changes by that edge's shift.", "The level (+1/−1) takes more than one electron at once (negative U), and there the charge 0 lies 0.43 eV higher.", "At a charge of +1, it has 1 S at 1.36 Å, and one Zn atom has moved 1.3 Å away from it. At a charge of −1, it has 1 Sn at 1.85 Å.", "At a charge of −1 the defect can capture a hole from the valence-band top, which frees 1.71 eV. The atoms then rearrange, by 15.8 amu^½ Å in mass-weighted distance, and give 1.17 eV to phonons, so the emission peaks at 0.54 eV. Of that relaxation, 0.11 eV is the correction for the cell's size, mostly for the ions' polarisation beyond it. The motion and its forces are only those within the cell. An atom moves by 1.5 Å or more, so that distance is too long if a like site lies nearer. By the forces that set off that motion, the phonons' mean energy is 9 meV, and so the Huang–Rhys factor is 126. That makes the band 0.25 eV wide at half its height in the cold, and 0.58 eV at 300 K. The two states' parabolas cross 0.06 eV up, which is the classical barrier to capture without light. Any error in HSE06's gap passes into these energies. This capture is at the level (0/−1), 1.71 eV above the valence-band top and 1.70 eV below the conduction-band bottom. That isn't among the levels above, since the state at a charge of 0 misses being stable by 0.43 eV where it comes nearest. In that state, with one unpaired electron and 86% of the atoms' spin on one Sn and three S, it has 1 S at 1.35 Å, and one Zn atom has moved 1.3 Å away from it. One pair of parabolas doesn't describe so long a move, so the phonons' energy, the Huang–Rhys factor and the barrier can't be trusted. By these energies so much of what the capture frees goes to phonons that it would hardly give light, so its peak and width are only for information. The hole is taken from its band's edge, though by this method it first traps itself in this crystal, by 0.15 eV, which would lower the zero-phonon line by as much. In our tests in GaN, this method's emission peaks were 0.15 to 0.9 eV too low.", "H₂ is taken as no richer than at 1000 K and 1 bar, and all else is at 0 K. Steam and hydrogen's other gaseous compounds are counted only as solids at 0 K, so in a crystal that hydrogen reduces easily the true formation energy is higher. With the Fermi level less than 0.50 eV above the valence-band top its energy is below zero, so it would form until it had pushed the Fermi level back."]}, "run_times": {"this_property": ["Our DFT code, r²SCAN single point, 2 runs (56 atoms): 15 s (2×2×2 k-mesh) and 43 s (3×3×3 k-mesh) on 16 vCPUs (AMD EPYC).", "Our DFT code, r²SCAN single point with band energies, 2 runs (56 atoms, 2×2×2 k-mesh): 27 s (bands at 4 k-points) and 60 s (bands at 35 k-points) on 16 vCPUs (AMD EPYC).", "Our DFT code, HSE06 single point with band energies (56 atoms, 4 k-points, bands at 1 k-point): 11 min on 32 vCPUs (Intel Xeon).", "Our DFT code, r²SCAN single point with band energies (56 atoms, 3×3×3 k-mesh, bands at 4 k-points): 83 s on 16 vCPUs (Intel Xeon).", "Our DFT code, r²SCAN DFPT Γ-point phonons, permittivity and Born charges with their ground state (56 atoms, 16 k-points, further k-points of its own for the field's response): 20 min on 16 vCPUs (Intel Xeon).", "pydefect, finite-size charge corrections, 12 runs: 2 to 3 s each on 4 vCPUs (AMD EPYC), summing to 25 s.", "Its runs, timed or not, include those on the perfect crystal, and any on an element, but not those behind its hull of competing phases."]}}